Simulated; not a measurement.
{"formula": "La3Ir3Si", "space_group": "C2/m", "property": "optical response and colour of a metal", "method": {"name": "r²SCAN", "program": "dft", "known_error": "In our tests on 21 metals, its reflectance near 633 nm missed the measured one by 4 percentage points in the median, but by 19 to 28 in copper, TiN and AuAl₂, and in an earlier test by 38 in VN."}, "notes": ["The spectrum is that of independent particles, without local fields or spin–orbit coupling. The free electrons' damping isn't calculated, but taken as 0.1 eV. The transitions between bands are smeared by 0.1 eV, and their lifetimes, which would smooth peaks and dips, are left out.", "A reflectance is a flat surface's at normal incidence, and the colour is that of its mirror reflection in daylight. They and ε are means over polarisations. The film is free-standing and has that mean ε, and the sunlight is AM1.5G. The sphere is far smaller than the wavelength, and a value for a range is a mean over photon energy.", "r²SCAN misplaces the f levels of La, so the transitions from or to them are unreliable.", "The lowest plasmon is taken as the first energy at which ε₁ rises through zero with an ε₂ under 2, or under 5 if that zero is sharp. The strongest peak of energy loss can lie far higher. Over 8 eV ε₁ often grazes zero, so the plasmon can be many eV wide, and another zero could have counted. Its energy hasn't been tested against measurement."], "structure": {"cell": {"a": 11.155, "b": 4.151, "c": 14.853, "beta": 110.18}, "sites": [["La", "4i", 0.0128, 0, 0.38], ["La", "4i", 0.1056, 0, 0.9264], ["La", "4i", 0.2336, 0, 0.2176], ["Ir", "4i", 0.3055, 0, 0.4566], ["Ir", "4i", 0.377, 0, 0.925], ["Ir", "4i", 0.4571, 0, 0.758], ["Si", "4i", 0.2721, 0, 0.6116]], "relaxed_in": "r²SCAN", "starting_structure": "a calculated one from the Alexandria database"}, "values": {"unscreened_plasma_energy_of_free_electrons_eV": 2.24, "least_unscreened_plasma_energy_over_polarisations_eV": 1.71, "polarisation_of_plasmon_and_onset": "in the direction in which the crystal conducts best", "lowest_plasmon_eV": 13.3, "interband_onset_eV": null, "reflectance_percent": {"450 nm": 53, "550 nm": 52, "633 nm": 53, "650 nm": 53}, "permittivity_at_633_nm": {"ε1": 4.7, "ε2": 22}, "interband_ε2": {"0.5 eV": 76, "0.75 eV": 41, "1 eV": 31, "1.25 eV": 27, "1.5 eV": 23, "2 eV": 22, "3 eV": 16, "5 eV": 8.6}, "colour_CIELAB": {"L*": 78, "a*": 0, "b*": -1, "C*": 1}, "sunlight_absorbed_by_an_opaque_piece_percent": 44, "daylight_through_a_10_nm_film_percent": 21, "width_of_hyperbolic_range_eV": 0.0, "absorption_of_a_small_sphere_in_water_um2_per_um3": {"400 to 700 nm": 13, "700 to 1350 nm": 4.8}, "mean_interband_ε2_from_800_to_2500_nm": 36}, "ground_state": {"method": "r²SCAN", "program": "dft", "energy_above_hull_meV_per_atom": 65, "magnetic_order": "none"}, "notes_on_the_results": {"notes": ["The free electrons' plasma energy is 2.24 eV (2.6 along b, 2.3 perpendicular to the ab plane and 1.7 along a). The plasmon is given for light polarised in the direction in which the crystal conducts best. That polarisation's ε₁ first rises through zero at 1.06 eV, but with an ε₂ of 32 that is too damped to count as a plasmon. The lowest zero that is sharp, or has little loss, is the plasmon at 13.30 eV.", "For light polarised in the direction in which the crystal conducts best, the ε₂ of the transitions between bands is already over 1 at 0.3 eV, the lowest energy that is looked at, so no onset is given. A clear window, in which it stays under 1 just above the plasmon, is looked for only where the plasmon lies under 5 eV.", "At 633 nm, depending on the polarisation, the reflectance runs from 52 to 55%, a contrast of 3 points.", "The absorption of a small sphere of it in water has no strong, clear peak between 0.5 and 5 eV, but rises to 62 μm² per μm³ by 5 eV. The sphere's plasmon needs ε₁ near −3.5 and a small ε₂.", "From 0.3 eV, the lowest energy that is looked at, to 1.43 eV, ε₁ is negative for one polarisation and positive for another, and that is the widest of several such stretches. But to count as hyperbolic it has to be larger in size than ε₂ in both, and no such range is 0.05 eV wide. Within that stretch it comes nearest at 0.66 eV, where ε is −17 + 52i along b and 12 + 38i at 15° from a."]}, "run_times": {"this_property": ["r²SCAN single point with independent-particle optics (14 atoms, 225 k-points, 283 bands, k·p interpolation between the k-points): 2.5 min on 16 vCPUs (AMD EPYC)."]}}